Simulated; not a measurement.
{"formula": "Rb3Na4Au4", "space_group": "Immm", "property": "plasma frequency and Fermi velocity", "method": {"name": "r²SCAN", "program": "The DFT code and BoltzTraP2 26.3.1", "known_error": "In our tests on 28 metals, its plasma frequencies missed the measured ones by 13% in the median and were mostly too high, most of all in the magnets Fe and FeSn, at 1.7 and 2.6 times the measured."}, "notes": ["BoltzTraP2 interpolated the bands from 766 irreducible k-points. The sums over the Fermi surface are at 300 K, without spin–orbit coupling. The plasma frequency is Drude's, unscreened. All electrons are taken to have one mean free path λ, which isn't calculated. Correlations that make electrons heavier are left out."], "structure": {"cell": {"a": 4.976, "b": 8.398, "c": 16.522}, "sites": [["Rb", "2a", 0, 0, 0], ["Rb", "4j", 0.5, 0, 0.3813], ["Na", "8l", 0, 0.3007, 0.3254], ["Au", "4h", 0, 0.1732, 0.5], ["Au", "4i", 0, 0, 0.2169]], "relaxed_in": "r²SCAN", "starting_structure": "a calculated one from the Alexandria database"}, "values": {"plasma_frequency_eV": 2.35, "rms_fermi_velocity_1e5_m_per_s": 4.34, "resistivity_times_mean_free_path_1e-16_ohm_m2": 42.4, "lowest_plasma_frequency_eV": 1.8, "highest_plasma_frequency_eV": 2.65, "resistivity_times_mean_free_path_along_best_axis_1e-16_ohm_m2": 32.7, "resistivity_times_mean_free_path_along_worst_axis_1e-16_ohm_m2": 66.6}, "ground_state": {"method": "r²SCAN", "program": "dft", "energy_above_hull_meV_per_atom": 28, "magnetic_order": "none"}, "notes_on_the_results": {"notes": ["The plasma frequency is 2.65 eV along a, 2.52 along b and 1.80 along c, with a root mean square of 2.35. On their own k-mesh, these sums have 0.35 states per eV and atom at the Fermi level.", "The resistivity times λ is 32.7 × 10⁻¹⁶ Ω m² along a, 39.6 along b and 66.6 along c, with a harmonic mean of 42.4."]}, "run_times": {"this_property": ["r²SCAN single point with band energies, 7 runs (11 atoms, 135 k-points): from 12 s (bands at 51 k-points) to 42 s (bands at 766 k-points) on 16 vCPUs (Intel Xeon), summing to 3.0 min.", "BoltzTraP2, band interpolation and Boltzmann transport, 4 runs (11 atoms, 4 bands): from 2 s (51 irreducible k-points) to 4 s (766 irreducible k-points) on 4 vCPUs (AMD EPYC), summing to 10 s.", "Together these used 49 vCPU-minutes."]}}